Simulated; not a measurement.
{"material": "amorphous Sr₀.₇Hf₀.₃O₁.₃ on monolayer MoS₂", "family": "amorphous insulators on monolayer channels", "design": {"channel": "MoS2", "host": "Sr", "guest": "Hf", "share": 0.3, "nitrogen": 0}, "what": "band alignment of amorphous Sr₀.₇Hf₀.₃O₁.₃ and monolayer MoS₂, as the mean of 11 stacks", "method": "A stack is periodic, with one perfect trigonal prismatic sheet of 12 formula units between the two faces of a film of the insulator. The film was melted and quenched alone by the learned potential PET-MAD, with every mass set to 25 u, and four hydrogens on each face, which extra anions balance (two H₂O in an oxide). Restraints kept it within 21 Å, the anions apart, and each hydrogen on an anion near its face. That potential, with D3's dispersion, laid the sheet on the film and set the stack's height. Then r²SCAN+rVV10 relaxed its atoms for up to about eight steps at Γ, and r²SCAN at one other k-point lined up the sheet and the film's middle by the potentials at their atoms. The insulator's edges are medians over 6 cells of the glass alone, which PET-MAD quenched and r²SCAN relaxed. They are from PBE0 with 1/ε∞ of exact exchange, in one snapshot of PET-MAD's zero-point and 300 K vibrations. The sheet is cut from the 2H crystal, as r²SCAN+rVV10 relaxes that. Its edges are the free sheet's in HSE06, each moved as spin–orbit coupling moves r²SCAN's. The code is our DFT code, but for the crystal, the spin–orbit shifts and the glass's ε∞, which are VASP's. VASP is version 6.6.1, in our patched build r9 for the channel, and our patched build r10 for the permittivity. Stacks and cells of the glass are tested by their structures, with limits of our own, and those that fail are left out of the means. A stack fails if its film flew apart in the melt, if its film is polarised, if it holds a molecule of N₂, or if it partly crystallised. A cell of the glass fails for either of the last two reasons, and also counts as partly crystallised if neighbouring cations' bond-order vectors q₆ overlap by over 0.5 on average. One with a bond between two anions is also run in r²SCAN on 2×2×2 k-points, and fails unless it has a gap of at least 0.5 eV there. Any that fail several tests are counted under only one. The method's own check against measurements was made without these tests. A film counts as polarised if its ions' formal charges, such as −2 for O, add up to a dipole of over 15 e Å, or if its potential varies by over 1 eV with depth. That potential is r²SCAN's at the atoms, less the bulk glass's, averaged over each of six layers 3 Å deep, and without the part that the two surfaces share in the median of this design's films. PET-MAD gives forces in two ways, as the gradient of its energy and by a quicker direct prediction, which needn't agree with it. The glass alone was quenched with the gradient. The stacks, and the glasses in the method's own check against measurements, were quenched with the direct forces. The optical permittivity is from r²SCAN in VASP.", "check_against_measurements": {"summary": "This method failed its check, against 20 barriers for holes by photoemission on MoS₂ and WS₂ of one or more layers. A change of insulator was 1.31 eV off (root mean square), where 0.5 was allowed and predicting no change gives 1.28. The values were 1.0 eV off, and the worst, one each of TiO₂ and ZnO, 2.5 eV. Three changes of channel on silica were 0.95 eV off, against 0.57. Six conduction edges by internal photoemission were from 0.4 eV too low to 1.4 eV too high. These figures are from before hydrogen was tethered to the anions in the melt. The channel's gap, which the barrier for electrons subtracts, is unchecked, as are the density, the permittivity and the bonds.", "properties": {}}, "caveats": ["A stack has a gap if r²SCAN gives it over 0.3 eV at its one k-point. The others are averaged in, and the mean is unsound if they are the majority.", "By our own rule, a cell is partly crystallised if its cations' strongest Bragg peak is over half a perfect crystal's. Glassy ones have 0.15 to 0.4 of it, and some lie between.", "The hybrid's gaps of these glasses can miss those of real films by about 2 eV either way. Silica's is 9.9 eV against a measured 8.9 (Afanas'ev and Stesmans, 2000).", "The quick quench leaves defects in some films, such as molecules of water, or silicon with under four anions."], "caution": "Some of these results are doubtful; see the notes after them.", "percent_of_stacks_with_a_gap": 27.273, "channel_gap_ev": 2.088, "values": {"electron_barrier_ev": null, "hole_barrier_ev": null, "insulator_gap_ev": 5.081, "density_g_cm3": 5.565, "optical_permittivity": 3.302}, "standard_errors_of_sampling": {"electron_barrier_ev": 0.107, "hole_barrier_ev": 0.124, "insulator_gap_ev": 0.097, "density_g_cm3": 0.039, "optical_permittivity": 0.022}, "standard_deviation_between_stacks_ev": 0.278, "with_the_glass_edges_from": {"r2scan": {"electron_barrier_ev": null, "hole_barrier_ev": null}, "hse06": {"electron_barrier_ev": null, "hole_barrier_ev": null}, "dielectric_dependent_pbe0_at_rest": {"electron_barrier_ev": null, "hole_barrier_ev": null}}, "tests_of_the_structures": {"stacks": {"calculated": 16, "passed": 11, "polarised": 4, "partly_crystallised": 1}, "cells_of_the_glass": {"calculated": 6, "passed": 6}}, "estimate_for_four_sheets": {"how": "No such stack was calculated. Four free sheets' edges are placed by the potentials at their outermost sheet's atoms, in the monolayer's line-up. They are from a 6×6 k-mesh, which can widen the gap by about 0.1 eV.", "electron_barrier_ev": null, "hole_barrier_ev": null, "channel_gap_ev": 1.541}, "definitions": "The barrier for holes is the channel's valence edge less the insulator's, and that for electrons is the insulator's conduction edge less the channel's. By our own rule, the glass's valence edge passes over one filled level for every 20 anions, which in oxides usually puts it 0.2 to 0.7 eV under the highest, and with nitrogen can put it further. Its conduction edge passes over up to as many empty levels that are spread over fewer than ten atoms.", "notes_on_the_results": {"caveats": ["The barriers rest on the dipoles of the film's faces, which the potential and the assumed amount of hydrogen set, and the standard errors leave that out. The potential feels no long-range field, and nothing keeps a film unpolarised. So a stack's barriers are for the film's middle, between faces whose own can differ by up to 1 eV in the stacks that count. An insulator that is grown on a sheet may meet it quite differently, and its screening of the sheet's gap isn't included."], "why_null": "Most of this design's stacks have no gap, so charge can cross their interfaces and pin the line-up. The mean barriers are left null, as are those of each stack with no gap."}, "run_times": ["r²SCAN and HSE06 on the channel in our DFT code, 2 runs (3 to 12 atoms): 8 to 30 s each on 16 vCPUs (AMD EPYC, Intel Xeon).", "melt and quench of the film with PET-MAD, 16 runs (120 atoms): 1,386 to 1,909 s each on 4 vCPUs (AMD EPYC).", "relaxation of the sheet on the film with PET-MAD and D3, 16 runs (156 atoms): 379 to 689 s each on 4 vCPUs (AMD EPYC).", "r²SCAN+rVV10 relaxation of the stack in our DFT code, 16 runs (156 atoms): 99 to 565 s each on 16 vCPUs (AMD EPYC, Intel Xeon).", "melt, quench and vibrations of the glass with PET-MAD, on its energy's gradient, 6 runs (99 atoms): 1,680 to 2,573 s each on 4 vCPUs (Intel Xeon).", "r²SCAN relaxation of the glass in our DFT code, 6 runs (99 atoms): 107 to 550 s each on 16 vCPUs (AMD EPYC).", "levels of the glass in our DFT code, once with HSE06 and twice with dielectric-dependent PBE0, 6 runs (99 atoms): 433 to 685 s each on 16 vCPUs (AMD EPYC, Intel Xeon)."]}